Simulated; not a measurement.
{"formula": "PbBe2(BO3)2", "space_group": "P-1", "property": "effective masses", "method": {"name": "r²SCAN without spin–orbit coupling or phonons, as the bare bands' conductivity masses, averaged over each edge's carriers at 300 K", "program": "The DFT code and BoltzTraP2 26.3.1", "known_error": "Without spin–orbit coupling, masses in compounds of Tl, Pb, Bi, Po or At can be far off, and in our tests on two lead chalcogenides were about four times the measured ones or more."}, "notes": ["A carrier's mass is the harmonic mean over directions.", "The distance to the next band is the least at one k-point, among the states within 0.1 eV of the edge.", "Spin–orbit coupling on its heavy atoms can change the masses markedly.", "Coordinates of k are in the reciprocal axes of the conventional cell.", "The remaining notes are on the crystal's structure and ground state.", "The gap in r²SCAN is typically 20 to 30% too narrow, by our tests.", "With spin–orbit coupling a gap in r²SCAN is usually too narrow, so it needn't be nearer the real one than the gap without."], "structure": {"cell": {"a": 4.701, "b": 4.698, "c": 6.214, "alpha": 83.79, "beta": 73.39, "gamma": 61.58}, "sites": [["Pb", "1a", 0, 0, 0], ["Be", "2i", 0.4199, 0.3526, 0.6406], ["B", "2i", 0.2582, 0.2869, 0.2933], ["O", "2i", 0.0265, 0.4695, 0.7501], ["O", "2i", 0.3486, 0.9702, 0.2585], ["O", "2i", 0.4853, 0.3523, 0.3561]], "relaxed_in": "r²SCAN", "starting_structure": "a calculated one from the Alexandria database"}, "values": {"electron_mass_mₑ": 1.1, "electron_masses_by_direction_mₑ": {"at 22° from the normal to the bc plane": 0.58, "at 13° from [01−1]": 1.1, "at 12° from [110]": 19}, "electron_density_of_states_mass_mₑ": 3.0, "effective_density_of_conduction_states_at_300_K_per_cm3": 1.3e+20, "conduction_bottom_at": "zone-boundary point k = (0, 0.5, 0)", "distance_to_the_next_conduction_band_eV": 1.66, "hole_mass_mₑ": 1.8, "hole_masses_by_direction_mₑ": {"at 18° from [10−1]": 1.4, "at 15° from [101]": 2.0, "at 15° from the normal to the ac plane": 2.3}, "hole_density_of_states_mass_mₑ": 2.9, "effective_density_of_valence_states_at_300_K_per_cm3": 1.2e+20, "valence_top_at": "near k = (0.31, 0, −0.29)", "distance_to_the_next_valence_band_eV": 0.76}, "ground_state": {"method": "r²SCAN", "program": "dft", "energy_above_hull_meV_per_atom": 61, "magnetic_order": "none"}, "run_times": {"this_property": ["r²SCAN single point with band energies, 5 runs (11 atoms, 90 k-points): from 5 s (bands at 268 k-points) to 9 s (bands at 320 k-points) on 16 vCPUs (Intel Xeon), summing to 35 s.", "r²SCAN single point with band energies (11 atoms, 90 k-points, bands at 1 k-point): 12 s on 4 vCPUs (Intel Xeon).", "BoltzTraP2, band interpolation and Boltzmann transport (11 atoms, 2 bands, 770 irreducible k-points): 16 s on 4 vCPUs (AMD EPYC).", "Together these used 11 vCPU-minutes."]}}